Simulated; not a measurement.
{"formula": "Mg3Ag2Ga4Al2", "space_group": "P-3m1", "property": "orbital make-up of the electronic states", "method": {"name": "r²SCAN, with Löwdin's projections of the states", "program": "our DFT code", "known_error": "In our tests on 61 crystals, our DFT code and VASP agreed within 0.05 eV on a centre and 1 point on a share nine times in ten, but another choice of orbitals often changes a share by 10 to 60% of itself, and typically moves a centre by 0.1 eV, or by 0.3 for an early metal's d and 0.7 for a metal's p."}, "notes": ["Our DFT code projects the states on free atoms' orbitals, made orthogonal by Löwdin's method, and our own script averages over energy, so counts and shares are approximate.", "A shell's centre is the mean energy of the middle 80% of its filled states, over all its element's atoms, and its marks are the means around their 10% and 90% points. Its count includes its share of the bonds, so a formally empty shell has one too.", "Energies are from the Fermi level, and states are counted down to −12 eV, or −17 for Ga 4s, Ga 4p and Al 3p. A shell may have gaps between its marks, so its centre is a mean and needn't be a level. Weight in a distant band can pull a mark far out, and the centre too.", "Densities of states are of both spins, and are converged to about 5%, except beside narrow peaks and in dips. Those at the Fermi level are averaged over about 0.1 eV, so beside a steep edge they take in its tail.", "The rest of the states lies in shells that aren't named, such as most elements' outer s, or in no orbital, as between the atoms. Most metals' empty p shells aren't projected on, so their neighbours' counts and shares take in part of that weight."], "structure": {"cell": {"a": 4.375, "c": 12.443}, "sites": [["Mg", "1a", 0, 0, 0], ["Mg", "2c", 0, 0, 0.2603], ["Ag", "2d", "1/3", "2/3", 0.1438], ["Ga", "2d", "1/3", "2/3", 0.3626], ["Ga", "2d", "1/3", "2/3", 0.8997], ["Al", "2d", "1/3", "2/3", 0.5727]], "relaxed_in": "r²SCAN", "starting_structure": "a calculated one from the Alexandria database"}, "values": {"filled_shells": {"Ag 4d": {"electrons_per_atom": 9.7, "centre_eV": -5.89, "lower_mark_eV": -6.6, "upper_mark_eV": -4.8}, "Ga 4s": {"electrons_per_atom": 1.4, "centre_eV": -6.7, "lower_mark_eV": -9.2, "upper_mark_eV": -2.0}, "Ga 4p": {"electrons_per_atom": 2.9, "centre_eV": -3.09, "lower_mark_eV": -6.7, "upper_mark_eV": -0.7}, "Al 3p": {"electrons_per_atom": 1.9, "centre_eV": -3.97, "lower_mark_eV": -8.4, "upper_mark_eV": -1.0}}, "states_at_the_fermi_level_per_eV_per_atom": 0.21, "mean_states_per_eV_per_atom_in_ranges_from_the_fermi_level": {"−1.5 to 0 eV": 0.31, "−0.3 to 0 eV": 0.21, "0 to 0.3 eV": 0.23, "0 to 1.5 eV": 0.31}, "shares_at_the_fermi_level_percent": {"Ga 4p": 57, "Al 3p": 10, "Ga 4s": 8, "Ag 4d": 4, "the rest": 21}, "states_at_the_fermi_level_per_eV_per_atom_of_its_element": {"Ag 4d": 0.044, "Ga 4s": 0.043, "Ga 4p": 0.32, "Al 3p": 0.12}}, "ground_state": {"method": "r²SCAN", "program": "our DFT code", "energy_above_hull_meV_per_atom": 56, "magnetic_order": "none"}, "notes_on_the_results": {"notes": ["Within 1.5 eV of the Fermi level the density of states, per eV and atom and averaged over about 0.1 eV, is highest (0.42) at −1.30 eV. Within 1.5 eV of the Fermi level it is lowest (0.20) at −0.15 eV."]}, "run_times": {"this_property": ["Our DFT code, r²SCAN single point with density of states (11 atoms, 243 k-points, 1,734-point k-mesh for the density of states): 18 s on 16 vCPUs (AMD EPYC)."]}}